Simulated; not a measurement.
{"formula": "Zr2AuZn6", "space_group": "P-3m1", "property": "orbital make-up of the electronic states", "method": {"name": "r²SCAN, with Löwdin's projections of the states", "program": "our DFT code", "known_error": "In our tests on 61 crystals, our DFT code and VASP agreed within 0.05 eV on a centre and 1 point on a share nine times in ten, but another choice of orbitals often changes a share by 10 to 60% of itself, and typically moves a centre by 0.1 eV, or by 0.3 for an early metal's d and 0.7 for a metal's p."}, "notes": ["Our DFT code projects the states on free atoms' orbitals, made orthogonal by Löwdin's method, and our own script averages over energy, so counts and shares are approximate.", "A shell's centre is the mean energy of the middle 80% of its filled states, over all its element's atoms, and its marks are the means around their 10% and 90% points. Its count includes its share of the bonds, so a formally empty shell has one too.", "In our tests against measurement (in arXiv:1505.05245 and arXiv:2007.11150), r²SCAN put the d states of Zn and Cd 1.6 to 3.2 eV too high.", "Energies are from the Fermi level, and states are counted down to −12 eV, or −17 for Zr 4d and Zn 3d. A shell may have gaps between its marks, so its centre is a mean and needn't be a level. Weight in a distant band can pull a mark far out, and the centre too.", "Densities of states are of both spins, and are converged to about 5%, except beside narrow peaks and in dips. Those at the Fermi level are averaged over about 0.1 eV, so beside a steep edge they take in its tail.", "The rest of the states lies in shells that aren't named, such as most elements' outer s, or in no orbital, as between the atoms. Most metals' empty p shells aren't projected on, so their neighbours' counts and shares take in part of that weight.", "These states are calculated without spin–orbit coupling, which would split Au 5d."], "structure": {"cell": {"a": 5.49, "c": 5.625}, "sites": [["Zr", "2d", "1/3", "2/3", 0.1346], ["Au", "1a", 0, 0, 0], ["Zn", "6i", 0.1806, 0.8194, 0.6653]], "relaxed_in": "r²SCAN", "starting_structure": "a calculated one from the Alexandria database"}, "values": {"filled_shells": {"Zr 4d": {"electrons_per_atom": 3.6, "centre_eV": -1.69, "lower_mark_eV": -5.9, "upper_mark_eV": -0.2}, "Au 5d": {"electrons_per_atom": 9.7, "centre_eV": -5.32, "lower_mark_eV": -7.3, "upper_mark_eV": -4.0}, "Zn 3d": {"electrons_per_atom": 10.0, "centre_eV": -7.58, "lower_mark_eV": -8.1, "upper_mark_eV": -6.9}}, "states_at_the_fermi_level_per_eV_per_atom": 0.53, "mean_states_per_eV_per_atom_in_ranges_from_the_fermi_level": {"−1.5 to 0 eV": 0.53, "−0.3 to 0 eV": 0.53, "0 to 0.3 eV": 0.54, "0 to 1.5 eV": 0.39}, "shares_at_the_fermi_level_percent": {"Zr 4d": 57, "Au 5d": 3, "Zn 3d": 2, "the rest": 38}, "states_at_the_fermi_level_per_eV_per_atom_of_its_element": {"Zr 4d": 1.35, "Au 5d": 0.16, "Zn 3d": 0.013}}, "ground_state": {"method": "r²SCAN", "program": "our DFT code", "energy_above_hull_meV_per_atom": 60, "magnetic_order": "none"}, "notes_on_the_results": {"notes": ["Within 1.5 eV of the Fermi level the density of states, per eV and atom and averaged over about 0.1 eV, is highest (0.67) at −0.70 eV. It stays above half of that from −2.23 to +0.83 eV, which reaches beyond those 1.5 eV. Within 1.5 eV of the Fermi level it is lowest (0.22) at +1.45 eV."]}, "run_times": {"this_property": ["Our DFT code, r²SCAN single point with density of states (9 atoms, 448 k-points, 2,352-point k-mesh for the density of states): 16 s on 16 vCPUs (AMD EPYC)."]}}